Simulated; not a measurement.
{"formula": "La6Sn2CO", "space_group": "Fm-3m", "property": "Mössbauer parameters", "of": {"nucleus": "119Sn"}, "method": {"name": "r²SCAN", "program": "dft", "known_error": "In our tests its isomer shifts missed 27 measured ones by 0.12 mm/s on average, and its splittings were typically a quarter off, and too large for tin(II)."}, "notes": ["The parameters are for atoms at rest. Velocities are for the γ ray of 23.87 keV.", "The isomer shift is against CaSnO₃ or SnO₂, from the density at the nucleus by a straight line that is fitted to the measured shifts of 27 sites. How well it ranks similar crystals hasn't been tested.", "The values leave out spin–orbit coupling."], "structure": {"cell": {"a": 10.278}, "sites": [["La", "24e", 0.2484, 0, 0], ["Sn", "8c", 0.25, 0.25, 0.25], ["C", "4a", 0, 0, 0], ["O", "4b", 0.5, 0.5, 0.5]], "relaxed_in": "r²SCAN", "starting_structure": "a calculated one from the Alexandria database"}, "values": {"sites": {"Sn": {"isomer_shift_mm_per_s": 1.77, "quadrupole_splitting_mm_per_s": 0}}}, "ground_state": {"method": "r²SCAN", "program": "dft", "energy_above_hull_meV_per_atom": 0, "magnetic_order": "none"}, "notes_on_the_results": {"notes": ["By Löwdin's projections, Sn's valence shell holds 1.40 s and 3.13 p electrons. These counts move charge from anions to cations, so they compare only between sites with like neighbours, and to about 0.03 electron. In a few test crystals an s electron was worth about +3.6 mm/s of shift, and a p electron −0.4."]}, "run_times": {"this_property": ["r²SCAN single point with electric field gradients (10 atoms, 12×12×12 k-mesh): 13 s on 16 vCPUs (AMD EPYC).", "r²SCAN single point with electric field gradients (10 atoms, 9×9×9 k-mesh): 13 s on 4 vCPUs (AMD EPYC).", "r²SCAN single point (10 atoms, 7×7×7 k-mesh): 18 s on 4 vCPUs (AMD EPYC).", "Together these used 5.5 vCPU-minutes."]}}